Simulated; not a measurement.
{"formula": "MgPtSn2", "space_group": "Cmcm", "property": "orbital make-up of the electronic states", "method": {"name": "r²SCAN, with Löwdin's projections of the states", "program": "our DFT code", "known_error": "In our tests on 61 crystals, our DFT code and VASP agreed within 0.05 eV on a centre and 1 point on a share nine times in ten, but another choice of orbitals often changes a share by 10 to 60% of itself, and typically moves a centre by 0.1 eV, or by 0.3 for an early metal's d and 0.7 for a metal's p."}, "notes": ["Our DFT code projects the states on free atoms' orbitals, made orthogonal by Löwdin's method, and our own script averages over energy, so counts and shares are approximate.", "A shell's centre is the mean energy of the middle 80% of its filled states, over all its element's atoms, and its marks are the means around their 10% and 90% points. Its count includes its share of the bonds, so a formally empty shell has one too.", "Energies are from the Fermi level, and states are counted down to −12 eV, or −17 for Sn 5s and Sn 5p. A shell may have gaps between its marks, so its centre is a mean and needn't be a level. Weight in a distant band can pull a mark far out, and the centre too.", "Densities of states are of both spins, and are converged to about 5%, except beside narrow peaks and in dips. Those at the Fermi level are averaged over about 0.1 eV, so beside a steep edge they take in its tail.", "The rest of the states lies in shells that aren't named, such as most elements' outer s, or in no orbital, as between the atoms. Most metals' empty p shells aren't projected on, so their neighbours' counts and shares take in part of that weight.", "These states are calculated without spin–orbit coupling, which would split Pt 5d and Sn 5p.", "The remaining notes are on the crystal's structure and ground state.", "r²SCAN puts grey tin, the reference for Sn, about 0.1 eV per atom too far below white tin, the metal (against the real difference in Mehl et al., arXiv:2010.07168). So a metal's formation energy can be about 0.1 eV too high for each Sn atom, as our fit to measured intermetallics also finds, with a wide scatter. That changes its energy above the hull only where elemental Sn is a competing phase."], "caution": "The crystal's structure or ground state is in some doubt; see the notes after the results.", "structure": {"cell": {"a": 4.171, "b": 9.95, "c": 8.256}, "sites": [["Mg", "4c", 0, 0.0701, 0.25], ["Pt", "4c", 0, 0.7821, 0.25], ["Sn", "8f", 0, 0.3593, 0.0473]], "relaxed_in": "r²SCAN", "starting_structure": "a guess, made by putting other elements into a known structure and scaling its cell"}, "values": {"filled_shells": {"Pt 5d": {"electrons_per_atom": 9.1, "centre_eV": -4.17, "lower_mark_eV": -5.7, "upper_mark_eV": -2.6}, "Sn 5s": {"electrons_per_atom": 1.5, "centre_eV": -7.84, "lower_mark_eV": -10.8, "upper_mark_eV": -2.0}, "Sn 5p": {"electrons_per_atom": 2.9, "centre_eV": -4.07, "lower_mark_eV": -8.2, "upper_mark_eV": -1.1}}, "states_at_the_fermi_level_per_eV_per_atom": 0.29, "mean_states_per_eV_per_atom_in_ranges_from_the_fermi_level": {"−1.5 to 0 eV": 0.3, "−0.3 to 0 eV": 0.28, "0 to 0.3 eV": 0.29, "0 to 1.5 eV": 0.39}, "shares_at_the_fermi_level_percent": {"Sn 5p": 38, "Sn 5s": 24, "Pt 5d": 20, "the rest": 19}, "states_at_the_fermi_level_per_eV_per_atom_of_its_element": {"Pt 5d": 0.23, "Sn 5s": 0.14, "Sn 5p": 0.22}}, "ground_state": {"method": "r²SCAN", "program": "our DFT code", "energy_above_hull_meV_per_atom": 138, "magnetic_order": "none"}, "notes_on_the_results": {"notes": ["Within 1.5 eV of the Fermi level the density of states, per eV and atom and averaged over about 0.1 eV, is highest (0.46) at the upper end of that range. Within 1.5 eV of the Fermi level it is lowest (0.24) at −0.35 eV.", "The remaining notes are on the crystal's structure and ground state.", "The crystal's relaxation moved far from the starting structure."]}, "run_times": {"this_property": ["Our DFT code, r²SCAN single point with density of states (8 atoms, 405 k-points, 2,312-point k-mesh for the density of states): 24 s on 16 vCPUs (AMD EPYC)."]}}